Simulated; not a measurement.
{"formula": "Y4Al3Sn", "space_group": "Pmm2", "property": "orbital make-up of the electronic states", "method": {"name": "r²SCAN, with Löwdin's projections of the states", "program": "our DFT code", "known_error": "In our tests on 61 crystals, our DFT code and VASP agreed within 0.05 eV on a centre and 1 point on a share nine times in ten, but another choice of orbitals often changes a share by 10 to 60% of itself, and typically moves a centre by 0.1 eV, or by 0.3 for an early metal's d and 0.7 for a metal's p."}, "notes": ["Our DFT code projects the states on free atoms' orbitals, made orthogonal by Löwdin's method, and our own script averages over energy, so counts and shares are approximate.", "A shell's centre is the mean energy of the middle 80% of its filled states, over all its element's atoms, and its marks are the means around their 10% and 90% points. Its count includes its share of the bonds, so a formally empty shell has one too.", "Energies are from the Fermi level, and states are counted down to −17 eV. A shell may have gaps between its marks, so its centre is a mean and needn't be a level. Weight in a distant band can pull a mark far out, and the centre too.", "Densities of states are of both spins, and are converged to about 5%, except beside narrow peaks and in dips. Those at the Fermi level are averaged over about 0.1 eV, so beside a steep edge they take in its tail.", "The rest of the states lies in shells that aren't named, such as most elements' outer s, or in no orbital, as between the atoms. Most metals' empty p shells aren't projected on, so their neighbours' counts and shares take in part of that weight.", "The d shell of Y is wide enough to take in part of the neighbours' states, so its weight in the filled states and at the Fermi level can be too high.", "These states are calculated without spin–orbit coupling, which would split Sn 5p."], "caution": "The crystal's structure or ground state is in some doubt; see the notes after the results.", "values": {"filled_shells": {"Y 4d": {"electrons_per_atom": 2.0, "centre_eV": -1.47, "lower_mark_eV": -4.8, "upper_mark_eV": -0.2}, "Al 3p": {"electrons_per_atom": 2.4, "centre_eV": -1.8, "lower_mark_eV": -5.1, "upper_mark_eV": -0.5}, "Sn 5s": {"electrons_per_atom": 1.3, "centre_eV": -7.79, "lower_mark_eV": -8.9, "upper_mark_eV": -4.2}, "Sn 5p": {"electrons_per_atom": 3.1, "centre_eV": -2.49, "lower_mark_eV": -5.0, "upper_mark_eV": -1.0}}, "states_at_the_fermi_level_per_eV_per_atom": 0.57, "mean_states_per_eV_per_atom_in_ranges_from_the_fermi_level": {"−1.5 to 0 eV": 0.83, "−0.3 to 0 eV": 0.65, "0 to 0.3 eV": 0.6, "0 to 1.5 eV": 0.56}, "shares_at_the_fermi_level_percent": {"Y 4d": 72, "Al 3p": 19, "Sn 5p": 3, "the rest": 5}, "states_at_the_fermi_level_per_eV_per_atom_of_its_element": {"Y 4d": 0.82, "Al 3p": 0.29, "Sn 5s": 0.007, "Sn 5p": 0.14}}, "structure": {"cell": {"a": 4.188, "b": 4.442, "c": 11.177}, "sites": [["Y", "1a", 0, 0, 0], ["Y", "1b", 0, 0.5, 0.496], ["Y", "1c", 0.5, 0, 0.7128], ["Y", "1d", 0.5, 0.5, 0.2229], ["Al", "1a", 0, 0, 0.2839], ["Al", "1b", 0, 0.5, 0.7769], ["Al", "1c", 0.5, 0, 0.4286], ["Sn", "1d", 0.5, 0.5, 0.9356]], "relaxed_in": "r²SCAN", "starting_structure": "a calculated one from the Alexandria database"}, "ground_state": {"method": "r²SCAN", "program": "our DFT code", "energy_above_hull_meV_per_atom": 43, "magnetic_order": "ferromagnetic", "kind_of_order_is_decided_in_this_method": false}, "notes_on_the_results": {"notes": ["Within 1.5 eV of the Fermi level the density of states, per eV and atom and averaged over about 0.1 eV, is highest (1.01) at −0.75 eV. It stays above half of that from −1.83 to +1.13 eV, which reaches beyond those 1.5 eV. Within 1.5 eV of the Fermi level it is lowest (0.38) at the upper end of that range.", "The remaining notes are on the crystal's structure and ground state.", "The magnetic order is undecided, since the lowest states are too close to rank with confidence. DFT often gives a metal weak moments that the real one lacks, so this one's may not be real."]}, "run_times": {"this_property": ["Our DFT code, r²SCAN single point with density of states (8 atoms, 288 k-points, 1,440-point k-mesh for the density of states, spin-polarised): 87 s on 16 vCPUs (AMD EPYC)."]}}